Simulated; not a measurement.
{"formula": "BaZnIn2Ge", "space_group": "Imm2", "property": "optical response and colour of a metal", "method": {"name": "r²SCAN", "program": "dft", "known_error": "In our tests on 21 metals, its reflectance near 633 nm missed the measured one by 4 percentage points in the median, but by 19 to 28 in copper, TiN and AuAl₂, and in an earlier test by 38 in VN."}, "notes": ["The spectrum is that of independent particles, without local fields or spin–orbit coupling. The free electrons' damping isn't calculated, but taken as 0.1 eV. The transitions between bands are smeared by 0.1 eV, and their lifetimes, which would smooth peaks and dips, are left out.", "A reflectance is a flat surface's at normal incidence, and the colour is that of its mirror reflection in daylight. They and ε are means over polarisations. The film is free-standing and has that mean ε, and the sunlight is AM1.5G. The sphere is far smaller than the wavelength, and a value for a range is a mean over photon energy.", "The lowest plasmon is taken as the first energy at which ε₁ rises through zero with an ε₂ under 2, or under 5 if that zero is sharp. The strongest peak of energy loss can lie far higher. Over 8 eV ε₁ often grazes zero, so the plasmon can be many eV wide, and another zero could have counted. Its energy hasn't been tested against measurement."], "values": {"unscreened_plasma_energy_of_free_electrons_eV": 3.44, "least_unscreened_plasma_energy_over_polarisations_eV": 2.71, "polarisation_of_plasmon_and_onset": "along a", "lowest_plasmon_eV": 11.18, "interband_onset_eV": null, "reflectance_percent": {"450 nm": 59, "550 nm": 60, "633 nm": 55, "650 nm": 55}, "permittivity_at_633_nm": {"ε1": 3.5, "ε2": 25}, "interband_ε2": {"0.5 eV": 46, "0.75 eV": 26, "1 eV": 22, "1.25 eV": 23, "1.5 eV": 27, "2 eV": 25, "3 eV": 15, "5 eV": 5.0}, "colour_CIELAB": {"L*": 81, "a*": -3, "b*": 0, "C*": 3}, "sunlight_absorbed_by_an_opaque_piece_percent": 42, "daylight_through_a_10_nm_film_percent": 16, "width_of_hyperbolic_range_eV": 0.0, "absorption_of_a_small_sphere_in_water_um2_per_um3": {"400 to 700 nm": 12, "700 to 1350 nm": 5.0}, "mean_interband_ε2_from_800_to_2500_nm": 26}, "structure": {"cell": {"a": 4.755, "b": 4.848, "c": 11.329}, "sites": [["Ba", "2a", 0, 0, 0], ["Zn", "2b", 0, 0.5, 0.257], ["In", "2a", 0, 0, 0.6254], ["In", "2b", 0, 0.5, 0.7586], ["Ge", "2a", 0, 0, 0.3863]], "relaxed_in": "r²SCAN", "starting_structure": "a calculated one from the Alexandria database"}, "ground_state": {"method": "r²SCAN", "program": "dft", "energy_above_hull_meV_per_atom": 72, "magnetic_order": "none"}, "notes_on_the_results": {"notes": ["The free electrons' plasma energy is 3.44 eV (4.1 along a, 3.4 along b and 2.7 along c). The plasmon is given for light polarised along a, where the crystal conducts best. That polarisation's ε₁ first rises through zero at 1.30 eV, but with an ε₂ of 17 that is too damped to count as a plasmon. The lowest zero that is sharp, or has little loss, is the plasmon at 11.18 eV.", "Up to 8 eV, the mean ε₂ of the transitions between bands has a local peak of 28 at 2.2 eV. For light polarised along a, the ε₂ of the transitions between bands is already over 1 at 0.3 eV, the lowest energy that is looked at, so no onset is given. A clear window, in which it stays under 1 just above the plasmon, is looked for only where the plasmon lies under 5 eV.", "At 633 nm, depending on the polarisation, it reflects 53% along a, 53% along b and 60% along c, a contrast of 7 points.", "The absorption of a small sphere of it in water has no strong, clear peak between 0.5 and 5 eV, but rises to 101 μm² per μm³ by 5 eV. The sphere's plasmon needs ε₁ near −3.5 and a small ε₂.", "From 0.50 eV to 1.29 eV, ε₁ is negative for one polarisation and positive for another, and that is the widest of several such stretches. But to count as hyperbolic it has to be larger in size than ε₂ in both, and no such range is 0.05 eV wide. Within that stretch it comes nearest at 0.78 eV, where ε is −29 + 30i along a, −15 + 34i along b and 19 + 20i along c."]}, "run_times": {"this_property": ["r²SCAN single point with independent-particle optics (5 atoms, 480 k-points, 240-point k-mesh for the optics, 74 bands, k·p interpolation between the k-points): 2.4 min on 4 vCPUs (Intel Xeon)."]}}